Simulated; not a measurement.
{"formula": "YO(NO3)", "space_group": "Pcca", "property": "Seebeck coefficient against doping and temperature", "of": {"carriers": "electrons"}, "method": {"name": "Boltzmann equation at a constant relaxation time, on r²SCAN's bands with spin–orbit coupling and without rVV10", "program": "The DFT code and BoltzTraP2 26.3.1", "known_error": "In our only tests with gaps over 1 eV in r²SCAN, on three oxides and TiCoSb, whose gaps reach 2.2 eV, it fell short of all 14 measured coefficients, typically by a third. Our checks add no k-points between the lines that a note describes, so a value can occasionally be off by several times what they show, above all where many bands cross near an edge, as in a supercell."}, "notes": ["Each mass is that of one parabolic band with as many electrons and the same conductivity or Seebeck coefficient.", "The values without an axis are for grains of all orientations side by side.", "While one sign of carrier conducts, the coefficient depends on how the relaxation time changes with energy, and not on its length. The second set of values has scattering in proportion to the density of states, which in doped crystals missed measurements by more, nearly always falling short, and sometimes had the wrong sign.", "Doping only moves the Fermi level in the static crystal's bands, which is crude at 10²¹ per cm³. Phonon drag and polarons are left out, and whether the crystal can be so doped or so heated isn't calculated.", "The remaining notes are on the crystal's structure and ground state.", "The gap in r²SCAN+rVV10 is typically 20 to 30% too narrow, by our tests."], "caution": "Some of these results are doubtful; see the notes after them.", "structure": {"cell": {"a": 5.449, "b": 9.186, "c": 5.45}, "sites": [["Y", "4c", 0, 0.1228, 0.25], ["N", "4c", 0, 0.6435, 0.25], ["O", "4c", 0, 0.5136, 0.25], ["O", "4d", 0.25, 0, 0.0105], ["O", "8f", 0.1404, 0.2823, 0.8926]], "relaxed_in": "r²SCAN+rVV10", "starting_structure": "a calculated one from the Alexandria database"}, "values": {"net_doping_per_cm3": [1e+18, 1e+19, 1e+20, 1e+21], "seebeck_coefficient_microvolt_per_K": {"300 K": [-792, -593, -395, -194], "600 K": [-831, -633, -434, -233], "900 K": [-854, -655, -457, -257]}, "seebeck_coefficient_with_scattering_by_density_of_states_microvolt_per_K": {"300 K": [-800, -601, -403, -201], "600 K": [-830, -632, -433, -231], "900 K": [-852, -654, -455, -255]}, "seebeck_coefficient_by_axis_microvolt_per_K": {"a": {"300 K": [-791, -592, -394, -194], "600 K": [-823, -625, -426, -224], "900 K": [-840, -642, -443, -242]}, "b": {"300 K": [-751, -553, -354, -153], "600 K": [-787, -588, -390, -187], "900 K": [-811, -612, -414, -213]}, "c": {"300 K": [-799, -600, -401, -200], "600 K": [-842, -643, -444, -244], "900 K": [-867, -668, -470, -270]}}, "conductivity_over_relaxation_time_1e18_per_ohm_m_s": {"300 K": [0.0022, 0.022, 0.22, 2.2], "600 K": [0.0019, 0.019, 0.19, 1.9], "900 K": [0.0016, 0.016, 0.16, 1.6]}, "conductivity_over_relaxation_time_by_axis_1e18_per_ohm_m_s": {"a": {"300 K": [0.0028, 0.028, 0.28, 2.8], "600 K": [0.0024, 0.024, 0.24, 2.3], "900 K": [0.0019, 0.019, 0.19, 1.8]}, "b": {"300 K": [0.00048, 0.0048, 0.047, 0.42], "600 K": [0.0003, 0.003, 0.029, 0.27], "900 K": [0.0002, 0.002, 0.02, 0.19]}, "c": {"300 K": [0.0033, 0.033, 0.33, 3.3], "600 K": [0.003, 0.03, 0.3, 3.0], "900 K": [0.0027, 0.027, 0.27, 2.7]}}, "fermi_level_above_the_conduction_band_bottom_eV": {"300 K": [-0.19, -0.13, -0.07, 0.0], "600 K": [-0.41, -0.29, -0.17, -0.04], "900 K": [-0.65, -0.47, -0.29, -0.1]}, "conductivity_mass_in_electron_masses": {"300 K": [13, 13, 13, 13], "600 K": [15, 15, 15, 15], "900 K": [17, 17, 18, 18]}, "seebeck_mass_in_electron_masses": {"300 K": [10, 10, 10, 9.1], "600 K": [6.8, 6.8, 6.8, 6.4], "900 K": [5.4, 5.4, 5.4, 5.2]}, "highest_power_factor_over_relaxation_time_1e10_W_per_m_K2_s": {"300 K": 8.1, "600 K": 10, "900 K": 10}, "doping_at_that_power_factor_per_cm3": {"300 K": 1e+21, "600 K": 1e+21, "900 K": 1e+21}, "seebeck_coefficient_at_that_power_factor_microvolt_per_K": {"300 K": -194, "600 K": -233, "900 K": -257}, "gap_of_these_bands_eV": 3.3}, "ground_state": {"method": "r²SCAN+rVV10", "program": "dft", "energy_above_hull_meV_per_atom": 0, "magnetic_order": "none"}, "notes_on_the_results": {"notes": ["The electrons are so heavy that they may hop rather than move in bands, which the calculation assumes.", "The bands have a gap of 3.30 eV, against a gap of 3.30 eV without spin–orbit coupling.", "Within 0.3 eV of their bottom, the conduction bands have minima at Γ (one valley), at the zone-boundary point k = (0.5, 0.5, 0) (one valley, 0.09 eV higher), at the zone-boundary point k = (0, 0, 0.5) (one valley, 0.13 eV higher), at the zone-boundary point k = (0.5, 0, 0.5) (one valley, 0.22 eV higher) and further off at other points. Here k is in the reciprocal axes of the conventional cell. Valleys with a barrier of under 15 meV between them count as one. Where two bands cross, the interpolation can make the crossing look like a valley.", "The sums count the calculated bands' states within 1.2 eV of the band edges, with BoltzTraP2's limit on the Fermi function's argument (fd._FD_XMAX) set to 60. For the second set, our script finds the mean squared velocity at each energy in bins of 0.005 meV, on up to eight randomly shifted k-meshes.", "BoltzTraP2 interpolated the bands from 343 k-points that symmetry leaves distinct, and misses further points near the edges by about 1 meV. The crystal's lattice planes lie up to 9.2 Å apart, so each k-point near a band edge was put on a line of 12 across the zone, at right angles to those planes. As a check, the sums were repeated with lines of half as many, and with a Fourier series that is smoother from one line to the next, each time with other random shifts. That changes the given tables of Seebeck coefficients and conductivities by 2% or less, with a coefficient's size taken as at least 86 μV/K and at most 500.", "The highest power factor is sought among the dopings of 10¹⁷ to 10²¹ per cm³ that give the coefficient the carriers' own sign, and leave the Fermi level within 0.5 eV of the gap. At 300, 600 and 900 K it is still rising at one of those limits.", "The remaining notes are on the crystal's structure and ground state.", "The crystal's relaxation moved far from the starting structure.", "Only estimates put some other structures of this formula higher, so one may still be lower. They rest partly on a stored DFT result in the DFT code's r²SCAN, shifted by a fit to the scale of the DFT code's r²SCAN+rVV10, and partly on a structure that a learned potential relaxed, and DFT didn't."]}, "run_times": {"this_property": ["r²SCAN single point (24 atoms, 36 k-points): 8 s on 4 vCPUs (AMD EPYC).", "r²SCAN single point (24 atoms, 150 k-points): 8 s on 16 vCPUs (AMD EPYC).", "r²SCAN single point with band energies (24 atoms, 36 k-points, bands at 72 k-points): 9 s on 16 vCPUs (AMD EPYC).", "r²SCAN single point with band energies, 2 runs (24 atoms, 36 k-points): 12 s (bands at 14 k-points) and 16 s (bands at 27 k-points) on 4 vCPUs (AMD EPYC).", "r²SCAN+SOC single point with band energies, 2 runs (24 atoms, 36 k-points): 13 s (bands at 36 k-points) and 64 s (bands at 155 k-points) on 16 vCPUs.", "r²SCAN+SOC single point with band energies (24 atoms, 36 k-points, bands at 194 k-points): 56 s on 16 vCPUs (Intel Xeon).", "BoltzTraP2, band interpolation and Boltzmann transport, 3 runs (24 atoms, 14 bands): from 26 s to 36 s (both of those: 343 irreducible k-points) on 4 vCPUs (AMD EPYC), summing to 94 s.", "BoltzTraP2, band interpolation and search for valleys (24 atoms, 14 bands, 155 irreducible k-points): 2 s on 4 vCPUs (AMD EPYC).", "Together these used 49 vCPU-minutes."]}}